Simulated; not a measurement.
{"formula": "GaS", "space_group": "P6_3/mmc", "property": "relaxed structure and ground state", "method": {"name": "r²SCAN+rVV10", "program": "dft", "in_general": "The crystal is relaxed with density functional theory in a plane-wave PAW code, using r²SCAN+rVV10, with spin. That is r²SCAN, a meta-GGA functional, with the nonlocal rVV10 term for dispersion forces. DFT starts from a learned potential's guess (PET-MAD or PET-OMat) where that lies near the starting structure, and from the starting structure too where the guess goes far. A few collinear magnetic orders are tried wherever a moment survives, and the relaxation keeps the starting symmetry unless such an order lowers it. All this is at 0 K, for perfectly ordered crystals, without zero-point energy, spin–orbit coupling or a Hubbard U."}, "values": {"volume_Å3_per_atom": 21.59, "density_g_per_cm3": 3.91, "formation_energy_eV_per_atom": -0.774, "cohesive_energy_eV_per_atom": 3.83, "band_gap_eV": 1.86, "least_direct_gap_eV": 2.24, "magnetic_order": "none"}, "structure": {"cell": {"a": 3.579, "c": 15.565}, "sites": [["Ga", "4f", "1/3", "2/3", 0.1717], ["S", "4f", "1/3", "2/3", 0.6029]], "relaxed_in": "r²SCAN+rVV10", "starting_structure": "a measured one from the Crystallography Open Database", "before_relaxation": {"space_group": "P6_3/mmc", "cell": {"a": 3.585, "c": 15.5}, "sites": [["Ga", "4f", "1/3", "2/3", 0.17], ["S", "4f", "1/3", "2/3", 0.6]]}}, "measured": ["Measured at an unlisted temperature: a = 3.585 Å and c = 15.500 Å (Wyckoff, Crystal Structures, volume 1, 1963; COD 9008966). The relaxed volume is 0.1% larger. In the measured cell, the relaxed fractional coordinates put every atom within 0.05 Å of its measured place."], "notes_on_the_results": {"notes": ["Relaxed GaS: space group P6_3/mmc, 8 atoms in the primitive cell, 21.59 Å³ per atom, 3.91 g/cm³", "Neighbours: Ga has 3 S at 2.33 Å and 1 Ga at 2.44 Å [GaS₃, with angles of 100°]. S has 3 Ga at 2.33 Å.", "The strongest bonds, judged by their lengths, form layers, and the shortest contact between those is S–S at 3.81 Å.", "Formation energy: −0.774 eV per atom, from α-Ga (space group Cmce) and orthorhombic S₈ (space group Fddd).", "Magnetism: no moments survive from a start with parallel spins.", "Band gap (r²SCAN+rVV10): 1.86 eV, indirect, from Γ to M. The least direct gap is 2.24 eV, at Γ."]}, "run_times": {"this_calculation": ["r²SCAN+rVV10 single point (8 atoms, 98 k-points, spin-polarised): 15 s on 4 vCPUs (Intel Xeon).", "r²SCAN+rVV10 relaxation (8 atoms, 98 k-points, 8 steps): 32 s on 4 vCPUs (Intel Xeon).", "r²SCAN+rVV10 relaxation (8 atoms, 363 k-points, 3 steps): 26 s on 16 vCPUs (Intel Xeon).", "r²SCAN+rVV10 single point with band energies, 2 runs (8 atoms, 98 k-points): 5 s (bands at 8 k-points) and 13 s (bands at 53 k-points) on 4 vCPUs (Intel Xeon).", "Together these used 11 vCPU-minutes."]}}